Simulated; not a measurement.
{"formula": "Sr4P2O", "space_group": "I4/mmm", "property": "Seebeck coefficient against doping and temperature", "of": {"carriers": "electrons"}, "method": {"name": "Boltzmann equation at a constant relaxation time, on r²SCAN's bands with spin–orbit coupling and without rVV10", "program": "The DFT code and BoltzTraP2 26.3.1"}, "notes": ["BoltzTraP2 interpolated the bands from 99 k-points that symmetry leaves distinct, and misses further points near the edges by about 2 meV.", "Each mass is that of one parabolic band with as many electrons and the same conductivity or Seebeck coefficient.", "The values without an axis are for grains of all orientations side by side.", "While one sign of carrier conducts, the coefficient depends on how the relaxation time changes with energy, and not on its length. The second set of values has scattering in proportion to the density of states, which in doped crystals missed measurements by more, nearly always falling short, and sometimes had the wrong sign.", "The highest power factor is sought among the dopings of 10¹⁷ to 10²¹ per cm³ that give the coefficient the carriers' own sign, and leave the Fermi level within 0.5 eV of the gap.", "Doping only moves the Fermi level in the static crystal's bands, which is crude at 10²¹ per cm³. Phonon drag and polarons are left out, and whether the crystal can be so doped or so heated isn't calculated.", "The remaining notes are on the crystal's structure and ground state.", "The gap in r²SCAN+rVV10 is typically 20 to 30% too narrow, by our tests."], "caution": "Some of these results are doubtful; see the notes after them.", "structure": {"cell": {"a": 4.785, "c": 15.935}, "sites": [["Sr", "4c", 0, 0.5, 0], ["Sr", "4e", 0, 0, 0.1748], ["P", "4e", 0, 0, 0.3647], ["O", "2a", 0, 0, 0]], "relaxed_in": "r²SCAN+rVV10", "starting_structure": "a calculated one from the Materials Project"}, "values": {"net_doping_per_cm3": [1e+18, 1e+19, 1e+20, 1e+21], "seebeck_coefficient_microvolt_per_K": {"300 K": [-363, -177, -53, null], "600 K": [-456, -262, -101, null], "900 K": [-512, -316, -141, null]}, "seebeck_coefficient_with_scattering_by_density_of_states_microvolt_per_K": {"300 K": [-311, -132, -25, null], "600 K": [-399, -208, -54, null], "900 K": [-450, -255, -82, null]}, "seebeck_coefficient_by_axis_microvolt_per_K": {"a": {"300 K": [-363, -177, -53, null], "600 K": [-455, -262, -102, null], "900 K": [-513, -318, -144, null]}, "c": {"300 K": [-366, -180, -54, null], "600 K": [-457, -263, -95, null], "900 K": [-504, -308, -123, null]}}, "conductivity_over_relaxation_time_1e18_per_ohm_m_s": {"300 K": [0.085, 0.83, 7.1, null], "600 K": [0.078, 0.77, 6.8, null], "900 K": [0.071, 0.71, 6.3, null]}, "conductivity_over_relaxation_time_by_axis_1e18_per_ohm_m_s": {"a": {"300 K": [0.11, 1.1, 9.3, null], "600 K": [0.1, 1.0, 8.9, null], "900 K": [0.094, 0.93, 8.3, null]}, "c": {"300 K": [0.032, 0.31, 2.8, null], "600 K": [0.03, 0.3, 2.6, null], "900 K": [0.027, 0.27, 2.3, null]}}, "undoped_seebeck_coefficient_microvolt_per_K": {"900 K": -519}, "undoped_seebeck_coefficient_with_scattering_by_density_of_states_microvolt_per_K": {"900 K": -855}, "undoped_seebeck_coefficient_by_axis_microvolt_per_K": {"a": {"900 K": -543}, "c": {"900 K": -368}}, "undoped_conductivity_over_relaxation_time_1e18_per_ohm_m_s": {"900 K": 0.00058}, "undoped_conductivity_over_relaxation_time_by_axis_1e18_per_ohm_m_s": {"a": {"900 K": 0.00074}, "c": {"900 K": 0.00024}}, "undoped_carriers_of_each_sign_per_cm3": {"900 K": 6400000000000000.0}, "fermi_level_above_the_conduction_band_bottom_eV": {"300 K": [-0.04, 0.03, 0.19, null], "600 K": [-0.15, -0.02, 0.18, null], "900 K": [-0.27, -0.09, 0.15, null]}, "conductivity_mass_in_electron_masses": {"300 K": [0.33, 0.34, 0.4, null], "600 K": [0.36, 0.36, 0.41, null], "900 K": [0.39, 0.4, 0.45, null]}, "seebeck_mass_in_electron_masses": {"300 K": [0.36, 0.36, 0.39, null], "600 K": [0.37, 0.37, 0.39, null], "900 K": [0.39, 0.39, 0.4, null]}, "highest_power_factor_over_relaxation_time_1e10_W_per_m_K2_s": {"300 K": 2.7, "600 K": 7.3, "900 K": 13}, "doping_at_that_power_factor_per_cm3": {"300 K": 2e+19, "600 K": 5e+19, "900 K": 1e+20}, "seebeck_coefficient_at_that_power_factor_microvolt_per_K": {"300 K": -137, "600 K": -139, "900 K": -144}, "gap_of_these_bands_eV": 1.54}, "ground_state": {"method": "r²SCAN+rVV10", "program": "dft", "energy_above_hull_meV_per_atom": 0, "magnetic_order": "none"}, "notes_on_the_results": {"notes": ["The bands have a gap of 1.54 eV, against a gap of 1.55 eV without spin–orbit coupling.", "Within 0.3 eV of their bottom, the conduction bands have minima at the zone-boundary point k = (0, 0, 1) (one valley). Here k is in the reciprocal axes of the conventional cell. Valleys with a barrier of under 15 meV between them count as one.", "The undoped values hang on the gap, and the coefficient above all on the assumption that electrons and holes have the same relaxation time. At 900 K they hold only for a perfect crystal, since a real one's defects can outnumber so few carriers. At 900 K the coefficient can be tens of μV/K off, since the sums count no state over 18 kT from the Fermi level. At 300 and 600 K the gap is too wide for the sums to give them.", "A null Seebeck coefficient at one doping is where the Fermi level would lie over 0.5 eV beyond the gap, which wasn't calculated."], "on_the_method": {"known_error": "In our only tests with gaps over 1 eV in r²SCAN, on three oxides and TiCoSb, whose gaps reach 2.2 eV, it fell short of all 14 measured coefficients, typically by a third."}}, "run_times": {"this_property": ["r²SCAN single point, 2 runs (7 atoms): 5 s (75 k-points) and 6 s (243 k-points) on 4 vCPUs (Intel Xeon).", "r²SCAN single point with band energies, 2 runs (7 atoms, 75 k-points): 3 s (bands at 6 k-points) and 8 s (bands at 39 k-points) on 4 vCPUs.", "r²SCAN+SOC single point with band energies, 3 runs (7 atoms, 75 k-points): from 8 s (bands at 30 k-points) to 11 s (bands at 35 k-points) on 16 vCPUs (AMD EPYC), summing to 30 s.", "BoltzTraP2, band interpolation and Boltzmann transport (7 atoms, 9 bands, 99 irreducible k-points): 3 s on 4 vCPUs (AMD EPYC).", "BoltzTraP2, band interpolation and search for valleys (7 atoms, 9 bands, 99 irreducible k-points): 2 s on 4 vCPUs (AMD EPYC).", "Together these used 9.8 vCPU-minutes."]}}